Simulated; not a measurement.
{"formula": "Mg2SnSiAs4", "space_group": "I-4", "property": "point defect", "of": {"defect": "Si on Sn's site"}, "method": {"name": "HSE06 supercell at one k-point, with the atoms held where r²SCAN+rVV10 left them after a search in PBEsol, and corrected for its size", "program": "VASP 6.6.1, with our DFT code for the band gap and the permittivities, and pydefect 0.10.1 for the correction"}, "notes": ["Charges from +2 to −2 were calculated, in a supercell of 48 atoms whose images lie 11.0 Å apart. There, at one mean-value k-point, away from Γ, VASP relaxed 17 defect structures with PBEsol, and then, with r²SCAN+rVV10, the best at each charge that the defect held. A relaxation stops, often at its first step in the second functional, once it is predicted to gain under 4 meV more in the first or 8 meV in the second, and that gain is counted. One that runs out of steps may have up to 50 meV left. The size correction (after Kumagai and Oba) uses a static permittivity of 11.3 to 11.8 by axis.", "An electron that might trap itself beside it wasn't sought. Only the nearest neighbours are listed, so longer bonds may be left out.", "The remaining notes are on the crystal's structure and ground state.", "The gap in r²SCAN+rVV10 is typically 20 to 30% too narrow, by our tests."], "structure": {"cell": {"a": 5.979, "c": 11.294}, "sites": [["Mg", "2a", 0, 0, 0], ["Mg", "2c", 0, 0.5, 0.25], ["Sn", "2b", 0, 0, 0.5], ["Si", "2d", 0, 0.5, 0.75], ["As", "8g", 0.2297, 0.268, 0.8665]], "relaxed_in": "r²SCAN+rVV10", "starting_structure": "a calculated one from the Open Quantum Materials Database"}, "values": {"host_band_gap_eV": 1.89, "stable_charges": [0], "transition_levels": []}, "ground_state": {"method": "r²SCAN+rVV10", "program": "our DFT code", "energy_above_hull_meV_per_atom": 3, "magnetic_order": "none"}, "notes_on_the_results": {"notes": ["VASP then ran HSE06 on one of the defect's structures and on the perfect cell, with the atoms held. Those are the states that were stable in r²SCAN or might become so, and the hybrid hasn't tested any other charge. The valence-band top is the perfect cell's highest level, moved by r²SCAN's step from its k-point to the true top, and the gap of 1.9 eV is HSE06's by our DFT code. These values leave out spin–orbit coupling, which narrows the ground state's gap by 0.06 eV.", "The defect is neutral at every Fermi level, with no level found in the gap. No positive state was found to be stable in the gap. No negative state was found to be stable in the gap.", "Counting from the valence-band top, the study from r²SCAN+rVV10's energies, in the same gap, has no level in the gap.", "At a charge of 0, it has 4 As at 2.39 Å, where Sn had 4 As at 2.61 Å."], "on_the_method": {"known_error": "This sort of defect wasn't checked systematically, but donors' levels deeper than 0.1 eV were 0.3 eV from measured ones on average, and anion vacancies' 0.5 eV."}}, "run_times": {"this_property": ["Our DFT code, r²SCAN single point, 2 runs (8 atoms): 8 s (4×4×4 k-mesh) and 13 s (200 k-points) on 4 vCPUs (AMD EPYC).", "Our DFT code, r²SCAN single point with band energies, 2 runs (8 atoms, 4×4×4 k-mesh): 10 s (bands at 18 k-points) and 19 s (bands at 62 k-points) on 4 vCPUs (AMD EPYC).", "Our DFT code, HSE06 single point with band energies (8 atoms, 4×4×4 k-mesh, bands at 3 k-points): 59 s on 16 vCPUs (AMD EPYC).", "Our DFT code, r²SCAN single point with band energies (8 atoms, 5×5×5 k-mesh, bands at 4 k-points): 9 s on 4 vCPUs (AMD EPYC).", "Our DFT code, r²SCAN DFPT Γ-point phonons, permittivity and Born charges with their ground state (8 atoms, 75 k-points, 7×7×7 k-mesh for the density and further k-points of its own for the field's response): 69 s on 16 vCPUs (AMD EPYC).", "pydefect, finite-size charge corrections, 17 runs: 2 to 3 s each on 4 vCPUs (AMD EPYC), summing to 35 s.", "Its runs, timed or not, include those on the perfect crystal, and the semilocal search for the defect's structures."]}}